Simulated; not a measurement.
{"formula": "Hf0.125Zr0.875SiO4", "space_group": "I4_1/amd", "property": "random alloy", "of": {"alloy": "Hf1-xZrxSiO4", "x": 0.875}, "method": {"name": "r²SCAN on a special quasirandom cell of 96 atoms, at 0 K and without the entropy of mixing; the gap is HSE06's without spin–orbit coupling, self-consistent on one k-point, plus what a dense mesh adds in the end members, and with degenerate band edges averaged", "program": "The DFT code, and icet 4.0 for the arrangement"}, "notes": ["A point with no name holds a band edge of an end member, and in the alloy may lie on a valley's slope.", "In our tests two codes' mixing energies differed by up to 1.3 meV per atom, which here would be 0.07 eV in the interaction parameter.", "The cell holds only 2 Hf atoms, so it is a rough stand-in for a random alloy, above all for the bowing.", "The distances are means over each shared site's 8 nearest atoms.", "The formation energy is relative to hcp Hf, ω-Zr (lower in r²SCAN than its usual form), diamond Si and O₂ molecules.", "Our list of phases has no other structure of this formula, so none was compared.", "Coordinates of k are in the reciprocal axes of the conventional cell."], "structure": {"origin_choice": 2, "cell": {"a": 6.618, "c": 5.987}, "sites": [[{"Hf": 0.125, "Zr": 0.875}, "4a", 0, 0.75, 0.125], ["Si", "4b", 0, 0.25, 0.375], ["O", "16h", 0, 0.0659, 0.1958]], "relaxed_in": "r²SCAN", "starting_structure": "one between the relaxed HfSiO4 and ZrSiO4, both begun in the structure of HfSiO4, which is a measured one from the Crystallography Open Database"}, "values": {"band_gap_eV": 6.48, "band_gap_with_spin_orbit_eV": 6.48, "gap_type": "indirect", "valence_top_at": "Γ", "conduction_bottom_at": "near k = (0.53, 0.43, 0.47)", "least_direct_gap_eV": 6.74, "gaps_to_the_conduction_edge_at_other_points_eV": {"zone-boundary point k = (0.5, 0.5, 0)": 6.54, "near k = (0.3, 0.3, 0.37)": 6.54, "near k = (0, 0, 0.16)": 6.75}, "bowing_at_this_x_eV": 0.59, "end_members_gaps_in_this_structure_eV": {"HfSiO4": 7.24, "ZrSiO4": 6.45}, "mixing_energy_meV_per_atom": 0.1, "interaction_parameter_eV_per_shared_site": 0.004, "formation_energy_eV_per_atom": -3.425, "density_g_per_cm3": 4.92, "volume_Å3_per_atom": 10.93, "volume_above_vegards_law_percent": 0.0, "mean_nearest_neighbour_distances_Å": {"Hf–O": 2.19, "Zr–O": 2.21}}, "ground_state": {"method": "r²SCAN", "program": "dft", "energy_above_hull_meV_per_atom": 0}, "notes_on_the_results": {"notes": ["The structure is the supercell's average, in HfSiO4's symmetry, and the atoms lie up to 0.01 Å from its sites. A learned potential took the relaxation's first steps, and DFT finished it."], "on_the_method": {"known_error": "In our tests on 19 crystals other than halides to which it gave over 6 eV, HSE06 missed the measured gap, mostly an edge of absorption, by 0.65 eV on average, and was usually too narrow."}}, "run_times": {"this_property": ["r²SCAN single point, 7 runs (12 atoms): from 2 s (45 k-points) to 11 s (4×4×4 k-mesh, spin-polarised) on 4 vCPUs (AMD EPYC), summing to 39 s.", "r²SCAN relaxation, 2 runs (12 atoms, 4×4×4 k-mesh): 7 s (4 steps) and 11 s (5 steps) on 4 vCPUs (AMD EPYC).", "r²SCAN relaxation (96 atoms, 2×2×2 k-mesh, 4 steps): 3.0 min on 16 vCPUs (Intel Xeon).", "r²SCAN single point with band energies, 9 runs (12 atoms): from 2 s (2×2×2 k-mesh, bands at 5 k-points) to 12 s (4×4×4 k-mesh, bands at 60 k-points) on 4 vCPUs, summing to 47 s.", "r²SCAN single point with band energies (96 atoms, 1 k-point, bands at 22 k-points): 2.3 min on 16 vCPUs (AMD EPYC).", "r²SCAN+SOC single point with band energies, 3 runs (12 atoms): from 12 s (2×2×2 k-mesh, bands at 5 k-points) to 20 s (45 k-points, bands at 11 k-points) on 4 vCPUs (AMD EPYC), summing to 48 s.", "The learned potential PET-MAD, first guess at the structure, which DFT may not use (12 atoms): 7 s on 4 vCPUs (AMD EPYC).", "The learned potential PET-MAD, relaxations of the shaken end members, with the choice of their supercell (96 atoms): 36 s on 4 vCPUs (AMD EPYC).", "HSE06 single point with band energies, 4 runs (12 atoms, bands at 5 k-points): from 14 s (2×2×2 k-mesh) to 42 s (45 k-points) on 16 vCPUs, summing to 97 s.", "icet and the learned potential PET-MAD, search for a special quasirandom structure, and its relaxation to start DFT from (96 atoms): 33 s on 4 vCPUs (AMD EPYC).", "HSE06 single point with unfolded bands (96 atoms, 1 k-point, bands at 5 k-points): 6.4 min on 16 vCPUs (AMD EPYC).", "Together these used 3.8 vCPU-hours.", "Of these, the runs added for a random alloy's supercell used 3.8 vCPU-hours.", "Its runs, timed or not, include those on its pure end members."]}}